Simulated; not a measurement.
{"formula": "V3Cr2Mn", "space_group": "P4/mmm", "property": "magnetic ground state among collinear orders", "method": {"name": "r²SCAN", "program": "dft", "known_error": "On metals of V to Ni other than oxides and halides in our tests, it told rightly whether a magnet has a net moment or is an antiferromagnet in 82 of 96, made strong magnets' net moments 14% too large on average, and gave moments to 13 of 22 that have no magnetic order. Its competing phases and elements may have used any of our builds. Put on one zero, their energies agreed within 0.13 meV per atom in nine of ten, but about one magnetic run in fifty ended in another state."}, "notes": ["The moments are spins alone, and a site's is that within a sphere whose radius is about 0.4 of its atom's shortest bond.", "A label such as V1 counts that element's sites, in the structure's order.", "Moments that are too large can reverse the polarisation's sign, as they do in iron.", "r²SCAN puts the magnetic metals Cr, Fe and Co too low in energy beside many of their compounds, so one that has been made can seem unstable, most of all where that element is among its competing phases.", "In our tests r²SCAN made most magnetic metals' net moments too large, a few by over half. A weak moment can be several times too large, and even a large one may not be real."], "caution": "Some of these results are doubtful; see the notes after them.", "values": {"magnetic_order": "ferrimagnetic", "kind_of_order_is_decided_in_this_method": true, "net_moment_μB_per_formula_unit": 1.38, "magnetisation_T": 0.21, "site_moments_μB": {"V1": -1.07, "V2": -1.38, "Cr": 1.73, "Mn": 2.18}, "spin_polarisation_at_fermi_level_percent": -66, "list_of_orders": [{"order": "the ground state's order (spins opposed in all of the Cr–V2 pairs at 2.54 Å and all of the Mn–V2 pairs at 2.55 Å)", "energy_meV_per_magnetic_atom": 0}, {"order": "spins opposed in none of the Cr–V2 pairs at 2.54 Å and all of the Mn–V2 pairs at 2.55 Å (0.2 to 0.8 μB on V, 0.9 μB on Cr and 1.1 μB on Mn)", "energy_meV_per_magnetic_atom": 76}, {"order": "spins opposed in none of the Cr–V2 pairs at 2.54 Å and all of the Mn–V2 pairs at 2.55 Å (0.2 to 0.8 μB on V, 0.9 μB on Cr and 1.0 μB on Mn)", "energy_meV_per_magnetic_atom": 76}]}, "structure": {"cell": {"a": 2.944, "c": 8.814}, "sites": [["V", "1a", 0, 0, 0], ["V", "2g", 0, 0, 0.3325], ["Cr", "2h", 0.5, 0.5, 0.168], ["Mn", "1d", 0.5, 0.5, 0.5]], "relaxed_in": "r²SCAN", "starting_structure": "a calculated one from the Open Quantum Materials Database"}, "ground_state": {"method": "r²SCAN", "program": "dft", "energy_above_hull_meV_per_atom": 15}, "notes_on_the_results": {"notes": ["By their coarse meshes of k-points, the list's energies can be several meV off.", "The polarisation is averaged over about 0.1 eV, and is negative since it favours the minority spin.", "Spins are opposed in all of the Cr–V2 pairs at 2.54 Å and in all of the Mn–V2 pairs at 2.55 Å.", "This is the lowest state found from 43 collinear starts. The list's distances and energies, per V or Cr or Mn atom, are from rougher runs with fewer k-points, on the structure relaxed from parallel spins. Some spins of a parallel start turned over by themselves, so there is no relaxed parallel state to compare with. The list leaves out further states, from +76 up."]}}